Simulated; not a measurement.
{"formula": "Ti5Mn3", "space_group": "P4/mmm", "property": "electric field gradients and quadrupole couplings", "method": {"name": "r²SCAN", "program": "dft", "known_error": "In our tests on 74 crystals, none a known magnet or with a U, 83 quadrupole couplings lay typically 10% from the measured ones, but small ones can be far off, and in four salts with nearly degenerate d orbitals Fe's Mössbauer splittings were mostly 1.6 to 3 times too large."}, "notes": ["The gradients are for atoms at rest. Vzz is the tensor's principal value of largest size. A coupling is the size of eQVzz/h, for the isotope's tabulated quadrupole moment Q (Stone, IAEA, INDC(NDS)-0833, 2021). A site's number counts its element's sites in the structure's order.", "The gradients are those of the magnetic state, whose order, uneven filling of the orbitals or slight distortion can give a site a gradient or an asymmetry that the structure's symmetry forbids. Where it makes a site's atoms differ, the largest is given. An NQR line leaves out the hyperfine field of that order, which would split it.", "The remaining notes are on the crystal's structure and ground state.", "r²SCAN can give a metal moments that are too large, or that the real one lacks, and can choose the wrong order."], "caution": "Some of these results are doubtful; see the notes after them.", "structure": {"cell": {"a": 3.021, "c": 12.645}, "sites": [["Ti", "1a", 0, 0, 0], ["Ti", "2g", 0, 0, 0.2288], ["Ti", "2h", 0.5, 0.5, 0.3888], ["Mn", "1b", 0, 0, 0.5], ["Mn", "2h", 0.5, 0.5, 0.121]], "relaxed_in": "r²SCAN", "starting_structure": "a calculated one from the Alexandria database"}, "values": {"sites": {"Ti1": {"Vzz_1e21_V_per_m2": -0.96, "asymmetry": 0.0, "isotope": "49Ti", "quadrupole_coupling_size_MHz": 5.74, "highest_NQR_line_MHz": 1.23}, "Ti2": {"Vzz_1e21_V_per_m2": 0.55, "asymmetry": 0.0, "isotope": "49Ti", "quadrupole_coupling_size_MHz": 3.26, "highest_NQR_line_MHz": 0.698}, "Ti3": {"Vzz_1e21_V_per_m2": 0.18, "asymmetry": 0.0, "isotope": "49Ti", "quadrupole_coupling_size_MHz": 1.09, "highest_NQR_line_MHz": 0.233}, "Mn1": {"Vzz_1e21_V_per_m2": 0.42, "asymmetry": 0.0, "Vzz_axis": "along c", "isotope": "55Mn", "quadrupole_coupling_size_MHz": 3.36, "highest_NQR_line_MHz": 1.01}, "Mn2": {"Vzz_1e21_V_per_m2": 0.85, "asymmetry": 0.0, "Vzz_axis": "along c", "isotope": "55Mn", "quadrupole_coupling_size_MHz": 6.78, "highest_NQR_line_MHz": 2.04}}}, "ground_state": {"method": "r²SCAN", "program": "dft", "energy_above_hull_meV_per_atom": 24, "magnetic_order": "ferrimagnetic"}, "notes_on_the_results": {"notes": ["By Löwdin's projections, Mn1's d orbitals hold 6.05 electrons, and dxy + dx²−y² − (dxz + dyz)/2 − dz² is −0.07, with z along the axis of Vzz; Mn2's d orbitals hold 6.00 electrons, and dxy + dx²−y² − (dxz + dyz)/2 − dz² is 0.00, with z along the axis of Vzz. These counts move charge from anions to cations, so they compare only between sites with like neighbours, and to about 0.03 electron. A positive imbalance makes Vzz more positive, but uneven p orbitals, which aren't counted, often outweigh it.", "At Ti1, Ti2 and Ti3, a coarser mesh of k-points may change the gradient by up to a quarter, or by 0.04 × 10²¹ V/m² where it is small."]}, "run_times": {"this_property": ["r²SCAN single point with electric field gradients, 2 runs (8 atoms, spin-polarised): 50 s (1,734 k-points) and 76 s (3,528 k-points) on 16 vCPUs (AMD EPYC).", "r²SCAN single point (8 atoms, 768 k-points, spin-polarised): 85 s on 4 vCPUs (AMD EPYC).", "Together these used 39 vCPU-minutes."]}}